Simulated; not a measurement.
{"formula": "MnAu4Zn5", "space_group": "P4/mmm", "property": "Mössbauer parameters", "of": {"nucleus": "197Au"}, "method": {"name": "r²SCAN", "program": "dft", "known_error": "Those of linear gold(I) were 11 to 38% too small, and those of square-planar gold(III) up to 1.9 mm/s off, most of all where the measured one is near zero. These runs use the DFT code's usual PAW data, as the ground state did."}, "notes": ["The hyperfine field rests on the calculated magnetic order, leaves out its orbital and dipolar parts, which can be as large, and isn't given as a value. It has hardly been tested at this nucleus, and may be several times off.", "Spin–orbit coupling is left out, which can move the gradients at and beside Au. In our tests it moved some heavy elements' by next to nothing, and Bi's in Bi₂Se₃ by over half.", "The gradients are those of the magnetic state, whose order, uneven filling of the orbitals or slight distortion can give a site a gradient or an asymmetry that the structure's symmetry forbids.", "The remaining notes are on the crystal's structure and ground state.", "r²SCAN can give a metal moments that are too large, or that the real one lacks, and can choose the wrong order."], "caution": "Some of these results are doubtful; see the notes after them.", "structure": {"cell": {"a": 3.218, "c": 14.863}, "sites": [["Mn", "1a", 0, 0, 0], ["Au", "2g", 0, 0, 0.1923], ["Au", "2g", 0, 0, 0.3969], ["Zn", "1d", 0.5, 0.5, 0.5], ["Zn", "2h", 0.5, 0.5, 0.096], ["Zn", "2h", 0.5, 0.5, 0.2968]], "relaxed_in": "r²SCAN", "starting_structure": "a calculated one from the Alexandria database"}, "values": {"sites": {"Au1": {"isomer_shift_mm_per_s": null, "quadrupole_splitting_mm_per_s": -0.88, "Vzz_1e21_V_per_m2": -8.31, "asymmetry": 0, "Vzz_axis": "along c (towards a neighbouring Mn)", "contact_hyperfine_field_T": null}, "Au2": {"isomer_shift_mm_per_s": null, "quadrupole_splitting_mm_per_s": -0.58, "Vzz_1e21_V_per_m2": -5.47, "asymmetry": 0, "Vzz_axis": "along c (towards a neighbouring Au)", "contact_hyperfine_field_T": null}}}, "ground_state": {"method": "r²SCAN", "program": "dft", "energy_above_hull_meV_per_atom": 36, "magnetic_order": "antiferromagnetic"}, "notes_on_the_results": {"notes": ["The parameters are for atoms at rest. Velocities are for the γ ray of 77.3 keV. The splitting has the sign of eQVzz, for the ground level's tabulated quadrupole moment Q of +547 mb (Stone, IAEA, INDC(NDS)-0833, 2021). A site's number counts its element's sites in the structure's order.", "At Au1 the isomer shift comes out as +2.08 mm/s.", "At Au1, a coarser mesh of k-points changes the quadrupole splitting by 0.08 mm/s.", "At Au1 the calculation gives a contact hyperfine field of size 69.6 T.", "At Au2 the isomer shift comes out as +2.08 mm/s.", "At Au2 the calculation gives a contact hyperfine field of size 26.7 T.", "By Löwdin's projections in the DFT code, Au1's d orbitals hold 9.77 electrons, and dxy + dx²−y² − (dxz + dyz)/2 − dz² is +0.02, with z along the axis of Vzz; Au2's d orbitals hold 9.79 electrons, and dxy + dx²−y² − (dxz + dyz)/2 − dz² is 0.00, with z along the axis of Vzz. These counts move charge from anions to cations, so they compare only between sites with like neighbours, and to about 0.03 electron. A positive imbalance makes Vzz more positive, but uneven p orbitals, which aren't counted, often outweigh it.", "The isomer shift is against a source in Pt, from the density at the nucleus by a straight line that is fitted to the measured shifts of 12 sites. It misses those by nearly a fifth of their range, so the shift isn't given as a value."]}, "run_times": {"this_property": ["r²SCAN single point with electric field gradients (20 atoms, 588 k-points, spin-polarised): 78 s on 16 vCPUs (Intel Xeon).", "r²SCAN single point with electric field gradients on a coarser k-mesh as a check (20 atoms, 288 k-points, spin-polarised): 2.7 min on 4 vCPUs (Intel Xeon).", "r²SCAN single point (20 atoms, 288 k-points, spin-polarised): 47 s on 16 vCPUs (AMD EPYC).", "Together these used 44 vCPU-minutes."]}}